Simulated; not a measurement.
{"formula": "C10H14Cl4CoN4", "space_group": "C2/c", "property": "vacancy", "of": {"defect": "C vacancy", "site": ["C", "8f", 0.0127, 0.3301, 0.3913], "charge": 0}, "method": {"name": "r²SCAN+rVV10 supercell, relaxed in a fixed cell", "program": "dft", "known_error": "In 25 pure metals the vacancy's energy was 0.3 eV from the measured one on average and up to 1.1 eV off, and five vacancies other than O's in compounds with a gap were 0.2 to 1.1 eV too low; no alloy or metallic compound was checked, and of magnetic compounds only two oxides, whose O vacancies were 0.3 and 0.9 eV too high."}, "notes": ["It is in a ferromagnetic supercell of 198 atoms that repeats every 13.9 Å.", "Only the neutral defect was calculated, though in a crystal with a gap a charged one may cost less.", "An element's sites are numbered in the order in which the structure lists them.", "The remaining notes are on the crystal's structure and ground state.", "Without a U, the gap in r²SCAN+rVV10 of a compound with moments on an open d shell can be several times too narrow.", "r²SCAN+rVV10 can choose the wrong magnetic order, or give one to a crystal that really has none."], "caution": "Some of these results are doubtful; see the notes after them.", "structure": {"cell": {"a": 7.995, "b": 14.2, "c": 13.261, "beta": 96.27}, "sites": [["Co", "4e", 0, 0.0417, 0.25], ["C", "8f", 0.0097, 0.2735, 0.4748], ["C", "8f", 0.0127, 0.3301, 0.3913], ["C", "8f", 0.0786, 0.4149, 0.1174], ["C", "8f", 0.085, 0.3009, 0.9465], ["C", "8f", 0.1673, 0.4404, 0.0395], ["N", "8f", 0.0991, 0.2487, 0.8647], ["N", "8f", 0.1679, 0.3844, 0.9568], ["H", "8f", 0.0372, 0.1862, 0.8572], ["H", "8f", 0.0787, 0.2077, 0.482], ["H", "8f", 0.0871, 0.3081, 0.332], ["H", "8f", 0.0808, 0.4606, 0.1827], ["H", "8f", 0.1612, 0.2736, 0.8073], ["H", "8f", 0.2338, 0.408, 0.9], ["H", "8f", 0.2402, 0.5044, 0.0379], ["Cl", "8f", 0.1031, 0.0504, 0.6323], ["Cl", "8f", 0.2227, 0.1331, 0.304]], "relaxed_in": "r²SCAN+rVV10", "starting_structure": "a measured one from the Crystallography Open Database"}, "values": {"formation_energy_with_its_atom_put_in_its_element_eV": 0.25, "the_same_with_no_atom_moved_eV": 8.42, "element_as": "graphite (space group P6_3/mmc)", "change_of_net_moment_muB": 0.0}, "ground_state": {"method": "r²SCAN+rVV10", "program": "dft", "energy_above_hull_meV_per_atom": 164, "magnetic_order": "ferromagnetic", "kind_of_order_is_decided_in_this_method": false}, "notes_on_the_results": {"notes": ["Of the sites that DFT relaxed, the cheapest is C2.", "Relaxing moves the nearest atom, H, by 0.95 Å outwards. That counts only the distance from the site, and the whole move is up to 2.43 Å. The distances that shorten by 0.4 Å or more, to under 3.6 Å, are 1 C–H from 2.11 to 1.10 Å, 1 C–C from 2.42 to 1.50 Å, 2 C–C from 2.77 to 2.32 Å, 2 C–H from 3.39 to 2.16 Å, 1 C–H from 3.41 to 2.28 Å, 1 Cl–H from 4.97 to 2.93 Å and 29 more, which may include new bonds. Further out, 2 C and 3 H move by 0.7 to 1.8 Å.", "The crystal's gap in r²SCAN+rVV10 is 2.18 eV, and the vacancy leaves no level deep in it, and no free electrons or holes. Its filled levels lie in the valence band or near it, so any electrons that it frees lie that low, which doesn't rule out a deep donor.", "A learned potential (PET-OMat) gave DFT its first guess, and found no other low minimum by pushing the atoms around this vacancy. From the undistorted crystal, DFT reached the same energy. Further sites were relaxed only with that potential, which puts C1, C4 and C5 higher, though it can misrank them, but can't rule out C3.", "The crystal lies above a mixture that has elemental C, so C's chemical potential in it may be above the element's, which would raise the energy by as much.", "The remaining notes are on the crystal's structure and ground state.", "The magnetic order is undecided, since the lowest states are too close to rank with confidence."]}, "run_times": {"this_property": ["Choice of a supercell: 1 s on 16 vCPUs (Intel Xeon).", "The learned potential PET-OMat, relaxations of a supercell with a vacancy (197 atoms, 5 defect positions): 8.5 min on 16 vCPUs (Intel Xeon).", "r²SCAN+rVV10 relaxation in a fixed cell, 3 runs (4 k-points, spin-polarised): from 84 s (197 atoms, 7 steps) to 6.5 min (197 atoms, 18 steps) on 16 vCPUs, summing to 11 min.", "r²SCAN+rVV10 single point, 4 runs (spin-polarised): from 24 s (66 atoms, 12 k-points) to 86 s (197 atoms, 8 k-points) on 16 vCPUs, summing to 3.3 min.", "Together these used 6.1 vCPU-hours.", "Its runs, timed or not, include those on the perfect crystal, but not any shared ones behind its element's energy."]}}